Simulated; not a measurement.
{"formula": "Ca6Zn2In", "space_group": "Immm", "property": "relaxed structure and formation energy", "method": {"name": "r²SCAN", "program": "dft", "known_error": "On alloys and other crystals with few anions or none in our tests, it missed measured formation enthalpies by 0.05 eV per atom and volumes by 1.5% on average. Its competing phases and elements may have used any of our builds. Put on one zero, their energies agreed within 0.13 meV per atom in nine of ten, but about one magnetic run in fifty ended in another state."}, "notes": ["A learned potential took the relaxation's first steps, and DFT finished it. No distortion of lower symmetry was looked for, except any that an order of spins or orbitals brings, so the crystal may be unstable against one.", "The hull is built from a list of measured and predicted phases of these elements, in the same method. Most of those were relaxed by a learned potential and then loosely by DFT, which in a few left the potential's cell as it was.", "The states at the Fermi level are averaged over about 0.1 eV.", "A label such as Ca1 counts that element's sites, in the structure's order.", "The formation energy is relative to fcc Ca, hcp Zn and tetragonal In.", "Our list of phases has no other structure of this formula, so none was compared.", "r²SCAN can give a metal moments that are too large, or that the real one lacks, and can choose the wrong order."], "caution": "Some of these results are doubtful; see the notes after them.", "values": {"formation_energy_eV_per_atom": -0.268, "energy_above_hull_meV_per_atom": 18, "cohesive_energy_eV_per_atom": 2.25, "band_gap_eV": 0.0, "states_at_fermi_level_per_eV_per_atom": 0.6, "unenhanced_sommerfeld_coefficient_mJ_per_K2_per_mol_of_atoms": 1.42, "density_g_per_cm3": 2.85, "volume_Å3_per_atom": 31.44, "magnetic_order": "ferromagnetic", "kind_of_order_is_decided_in_this_method": false, "net_moment_μB_per_formula_unit": 0.08, "dimensions_of_bonding": 3, "is_polar": false, "nearest_neighbours_Å": {"Zn–Zn": 2.57, "Ca–Zn": 3.06, "Ca–In": 3.35, "Zn–In": 3.35}, "neighbours": {"Ca1": "2 Zn at 3.07 and 3.55 Å, 2 In at 3.35 and 3.38 Å and 9 Ca at 3.76 to 3.92 Å", "Ca2": "3 Zn (1 at 3.06 and 2 at 3.20 Å), 1 In at 3.57 Å and 8 Ca at 3.62 to 3.87 Å", "Ca3": "3 Zn (2 at 3.14 and 1 at 3.18 Å), 2 In at 3.38 and 3.95 Å and 7 Ca at 3.72 to 3.92 Å", "Zn1": "8 Ca (2 at 3.07, 2 at 3.18 and 4 at 3.20 Å) and 1 In at 3.35 Å", "Zn2": "1 Zn at 2.57 Å and 8 Ca (2 at 3.06, 4 at 3.14 and 2 at 3.55 Å)", "In1": "12 Ca (4 at 3.38, 4 at 3.57 and 4 at 3.95 Å) [icosahedron]", "In2": "2 Zn at 3.35 Å and 8 Ca (4 at 3.35 and 4 at 3.38 Å)"}, "lowest_mixture_of_other_formulas": [{"formula": "Ca5Zn3", "space_group": "I4/mcm", "share_of_atoms": 0.593, "formation_energy_eV_per_atom": -0.191, "structure_is_from": "the Materials Project"}, {"formula": "Ca8In3", "space_group": "P-1", "share_of_atoms": 0.407, "formation_energy_eV_per_atom": -0.423, "structure_is_from": "the Materials Project"}], "energy_above_that_mixture_meV_per_atom": 18}, "structure": {"cell": {"a": 9.973, "b": 10.333, "c": 10.984}, "sites": [["Ca", "8l", 0, 0.312, 0.2483], ["Ca", "8m", 0.1916, 0, 0.1647], ["Ca", "8n", 0.2824, 0.3198, 0], ["Zn", "4g", 0, 0.176, 0], ["Zn", "4i", 0, 0, 0.3829], ["In", "2b", 0, 0.5, 0.5], ["In", "2d", 0.5, 0, 0.5]], "relaxed_in": "r²SCAN", "before_relaxation": {"source": "a calculated one from the Alexandria database", "space_group": "Immm", "cell": {"a": 9.964, "b": 10.431, "c": 10.935}, "sites": [["Ca", "8l", 0, 0.3072, 0.2465], ["Ca", "8m", 0.201, 0, 0.169], ["Ca", "8n", 0.2792, 0.3168, 0], ["Zn", "4g", 0, 0.159, 0], ["Zn", "4i", 0, 0, 0.3809], ["In", "2b", 0, 0.5, 0.5], ["In", "2d", 0.5, 0, 0.5]]}}, "notes_on_the_results": {"notes": ["The magnetic order is undecided, since no order with opposed spins was tried."]}, "run_times": {"relaxation_and_ground_state": ["The learned potential PET-MAD, first guess at the structure, which DFT may not use (18 atoms): 14 s on 4 vCPUs (AMD EPYC).", "r²SCAN single point, 2 runs (18 atoms): 21 s (72 k-points, light settings) and 1.7 min (3×3×3 k-mesh, spin-polarised) on 4 vCPUs (AMD EPYC).", "r²SCAN single point, 4 runs (18 atoms): from 10 s (192 k-points) to 55 s (192 k-points, spin-polarised) on 16 vCPUs (AMD EPYC), summing to 1.9 min.", "r²SCAN relaxation, 3 runs (18 atoms, 5 steps): from 17 s (72 k-points) to 2.0 min (192 k-points, spin-polarised) on 16 vCPUs (AMD EPYC), summing to 3.5 min.", "r²SCAN single point with band energies (18 atoms, 192 k-points, bands at 90 k-points, spin-polarised): 1.9 min on 16 vCPUs (AMD EPYC).", "Together these used 2.1 vCPU-hours."]}}